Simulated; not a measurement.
{"formula": "La4Sn2Bi", "space_group": "I-42d", "property": "electric field gradients and quadrupole couplings", "method": {"name": "r²SCAN", "program": "dft", "known_error": "In our tests on 74 crystals, none a known magnet or with a U, 83 quadrupole couplings lay typically 10% from the measured ones, but small ones can be far off, and in four salts with nearly degenerate d orbitals Fe's Mössbauer splittings were mostly 1.6 to 3 times too large."}, "notes": ["The gradients are for atoms at rest. Vzz is the tensor's principal value of largest size. A coupling is the size of eQVzz/h, for the isotope's tabulated quadrupole moment Q (Stone, IAEA, INDC(NDS)-0833, 2021, and for Bi arXiv:2503.19488). The gradients are calculated with harder PAW data than usual, which can change the gradients at elements other than Bi by about a tenth.", "Spin–orbit coupling is left out, which can move the gradients at and beside Sn and Bi. In our tests it moved some heavy elements' by next to nothing, and Bi's in Bi₂Se₃ by over half.", "The gradients are those of the magnetic state, whose order, uneven filling of the orbitals or slight distortion can give a site a gradient or an asymmetry that the structure's symmetry forbids. Where it makes a site's atoms differ, the largest is given. An NQR line leaves out the hyperfine field of that order, which would split it."], "caution": "Some of these results are doubtful; see the notes after them.", "values": {"sites": {"La": {"Vzz_1e21_V_per_m2": -5.24, "asymmetry": 0.24, "isotope": "139La", "quadrupole_coupling_size_MHz": 26.1, "highest_NQR_line_MHz": 5.56}, "Sn": {"Vzz_1e21_V_per_m2": 5.28, "asymmetry": 0.58}, "Bi": {"Vzz_1e21_V_per_m2": 19.1, "asymmetry": 0.0, "Vzz_axis": "along c", "isotope": "209Bi", "quadrupole_coupling_size_MHz": 195, "highest_NQR_line_MHz": 32.4}}}, "structure": {"cell": {"a": 9.863, "c": 9.858}, "sites": [["La", "16e", 0.0715, 0.1785, 0.309], ["Sn", "8d", 0.3729, 0.25, 0.125], ["Bi", "4a", 0, 0, 0]], "relaxed_in": "r²SCAN", "starting_structure": "a guess, made by putting other elements into another crystal's structure, and relaxing or resizing it with learned potentials"}, "ground_state": {"method": "r²SCAN", "program": "dft", "energy_above_hull_meV_per_atom": 3, "magnetic_order": "ferromagnetic", "kind_of_order_is_decided_in_this_method": false}, "notes_on_the_results": {"notes": ["By Löwdin's projections, Bi's p orbital along the axis of Vzz holds 1.25 electrons, and the two across it 1.27 each on average. These counts move charge from anions to cations, so they compare only between sites with like neighbours, and to about 0.03 electron. In our tests an imbalance of under 0.2 electron followed the gradient poorly.", "At La and Sn, a coarser mesh of k-points may change the gradient by up to a quarter, or by 0.04 × 10²¹ V/m² where it is small.", "The remaining notes are on the crystal's structure and ground state.", "The magnetic order is undecided, since the lowest states are too close to rank with confidence. DFT often gives a metal weak moments that the real one lacks, so this one's may not be real."]}, "run_times": {"this_property": ["r²SCAN single point with electric field gradients, 2 runs (14 atoms, spin-polarised, 800 eV cutoff): 2.4 min (192 k-points) and 5.3 min (8×8×8 k-mesh) on 16 vCPUs (AMD EPYC).", "r²SCAN single point (14 atoms, 192 k-points, spin-polarised): 81 s on 16 vCPUs (AMD EPYC).", "Together these used 2.4 vCPU-hours."]}}